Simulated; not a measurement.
{"step": "Al(CH3CH(CH2)CH3)(CH2CHCH2)* → Al(CH3CH(CH2)CH3)* + CH2CHCH2*", "abbreviations": {"CH3CH(CH2)CH3": "isobutyl, C4H9"}, "face": "NiAl(100)", "about": "Part of a network of reactions for the thermal atomic layer deposition of NiAl on itself. The slab was cut from the crystal at rev-vdW-DF2's lattice (a = 2.881 Å), and is 8.6 Å thick, with its lowest 57% of atoms held and Al outermost. In rev-vdW-DF2 its surface energy is 26% above that of the lowest face that was tried, (110), at chemical potentials midway between those of the film's equilibria with its two neighbouring solids. In rev-vdW-DF2's tests of this slab with Cl, CO and an adatom, a finer k-mesh than the energies' moved an energy of adsorption by up to 0.02 eV (1.4%), a wider cell (where the site was the same) by 0.007 eV (0.4%), and more held layers by 0.03 eV (1.9%), where the percentages are of those energies' mean size.", "method": "Plane-wave PAW DFT in our DFT code. rev-vdW-DF2 made the structures and vibrations, from starts that learned potentials proposed, and r²SCAN+rVV10, optB88-vdW and RPBE are single points on those structures. optB88-vdW is close kin to rev-vdW-DF2, so their agreement shows little, and RPBE has no dispersion, so it binds large fragments too weakly. A star marks what is adsorbed. Each fragment is alone in its cell on a clean face, where a film that grows is crowded and rough. Energies are electronic, with no zero-point energy unless they say so. The slab is Al48Ni36, with its lowest 48 atoms held, in a cell of 1.00 nm² by 27.5 Å, with a dipole correction. Its k-mesh is 2×2 shifted for structures and 3×3 shifted for energies, which are extrapolated from a Gaussian smearing of 0.2 eV. Each energy had a search for lower electronic states. rev-vdW-DF2's also tested for a magnet, and the other methods have spin only where it found one. Wavenumbers are with the slab held still, so by the reduced mass the stretch of a bond to one of its atoms is too low, by up to about half where that atom is much the lighter. Reactants and products are each at their lowest found, and apart, from runs that aren't among those timed here. Atoms count as bonded within 1.22 times the sum of their covalent radii plus 0.1 Å, and hollows of different stacking aren't told apart.", "search": "The learned potential PET-MAD began 32 scans, and refined the lowest, which it also tried at 24 other places. Another learned potential climbed from 32 copies of the lowest tops. DFT tried 3 of the lowest paths, and a lower one may exist. Moves between sites and conformers are taken to be faster than the step. One calculator jumped between all these structures, which is the likely cause of any warning on its trajectory's energy.", "known_errors": ["Against 15 barriers of small molecules on Ru, Rh, Ir and NiAl, derived from measurements (three are those of functionals that match molecular beams, one of them RPBE), the mean absolute error was 0.41 eV (46% of the mean size) in rev-vdW-DF2, 0.50 (55%) in r²SCAN+rVV10, 0.35 (39%) in optB88-vdW and 0.16 (18%) in RPBE. On average rev-vdW-DF2 put the 7 from the gas 0.56 eV (77%) too low, the 5 splittings on the surface 0.29 eV (31%) too low and the 3 recombinations 0.28 eV (22%) too high. In rev-vdW-DF2, 29 differences between them of over 0.2 eV (0.87 on average) were 58% off, and 86% had the right sign. So rev-vdW-DF2 missed our pass mark (0.2 eV and 25%, with differences under 50% off and 85% right in sign). RPBE met it. Trends between faces are barely tested. No measured case had a halogen, a precursor or a large ligand, or was on Mo or a silicide.", "In all 26 whole reactions that were checked against tabulated enthalpies (of metal halides, carbonyls and RuO₄), all four methods put the way from the gaseous precursor to the film too far uphill, by a mean 1.6 to 1.9 eV a molecule (47% to 57% of the mean size). Their spread doesn't show this error, and how it's shared among the steps is unknown.", "A random 162 steps were searched again on PET-MAD alone, about three times as hard and from another seed. In rev-vdW-DF2 its top was over 0.1 eV lower (about 14% of a typical barrier) in 24, and that much higher in 11. Only 10 of the lower ones were converged saddles that lead to the products, and those were at most 0.5 eV lower.", "As a test of the program alone, VASP made r²SCAN+rVV10 single points on the same structures for 1099 steps of smaller fragments without spin. Its barriers differed from our DFT code's by a mean 0.004 eV (0.6% of their mean size), and by at most 0.03."], "outcome": "The top is a saddle that was converged on DFT's forces, with a negative curvature along its mode. DFT relaxations from its two sides gave the structures before and after it. Those could stop at 0.05 eV/Å, so either may be a shelf and no true minimum.", "top_above_the_reactants_eV": {"r²SCAN+rVV10": 0.64, "optB88-vdW": 0.52, "RPBE": 0.48}, "reaction_energy_eV": {"rev-vdW-DF2": -0.78, "r²SCAN+rVV10": -0.75, "optB88-vdW": -0.82, "RPBE": -0.97, "range": "0.22 eV, 27% of their mean size (0.07 eV without RPBE)", "signs": "agree"}, "rates": {"about": "By transition-state theory, at kT/h over the highest in free energy of the top and the two sides, with no tunnelling, diffusion or count of equivalent paths. Where two fragments meet, a constant is per site, and is to be multiplied by both coverages. The adsorbate's atoms vibrate harmonically on a rigid slab, with imaginary modes and those under 50 cm⁻¹ raised to that, which understates the entropy of what is loosely bound.", "°C": [200, 300, 400], "forward": {"rev-vdW-DF2_zero_point_change_to_the_top_eV": -0.03, "rev-vdW-DF2_prefactor_over_the_top_at_300_°C_per_s": "1.1e+13", "log10_rate_constant_per_s": {"rev-vdW-DF2": [7.7, 8.7, 9.4], "r²SCAN+rVV10": [6.5, 7.7, 8.5], "optB88-vdW": [7.8, 8.8, 9.4], "RPBE": [8.2, 9.1, 9.7], "range": [1.7, 1.4, 1.2], "range_without_RPBE": [1.3, 1.1, 0.9]}}, "backward": {"rev-vdW-DF2_zero_point_change_to_the_top_eV": -0.04, "rev-vdW-DF2_prefactor_over_the_top_at_300_°C_per_s": "9.8e+12", "log10_rate_constant_per_s": {"rev-vdW-DF2": [-0.6, 1.8, 3.5], "r²SCAN+rVV10": [-1.4, 1.2, 2.9], "optB88-vdW": [-0.9, 1.5, 3.3], "RPBE": [-2.0, 0.6, 2.5], "range": [1.4, 1.2, 1.0], "range_without_RPBE": [0.8, 0.6, 0.6]}}}, "in_rev-vdW-DF2": {"apart": {"Al(CH3CH(CH2)CH3)(CH2CHCH2)*": "Al to 4 Al; C to 1 Al (×3)", "Al(CH3CH(CH2)CH3)*": "Al to 4 Al", "CH2CHCH2*": "C to 1 Al (×3)"}, "along_the_path": {"before": {"eV_against_the_top_on_the_structures_mesh": -0.3, "parting_Al1–C18_Å": 2.03, "bonded": "Al to 2 Al; C to 1 Al (×2)"}, "top": {"eV_against_the_top_on_the_structures_mesh": 0.0, "parting_Al1–C18_Å": 2.39, "bonded": "Al to 4 Al; C to 1 Al (×2)"}, "after": {"eV_against_the_top_on_the_structures_mesh": -0.93, "parting_Al1–C18_Å": 3.96, "bonded": "Al to 4 Al; C to 1 Al (×2)"}}, "at_the_top": {"bonds_to_the_slab_Å": {"Al1–Al(s)": [2.62, 2.63, 3.11, 3.11], "C15–Al(s)": [2.05], "C20–Al(s)": [2.05]}, "own_bonds_Å": {"Al1–C2": 1.99, "C2–C5": 1.54, "C5–C7": 1.53, "C5–C11": 1.53, "Al1–C18": 2.39, "C15–C18": 1.5, "C18–C20": 1.5}, "bader_charge_e": -1.21, "bader_charges_e": {"Al1": 1.11, "C2": -0.66, "C5": 0.08, "C7": 0.01, "C11": 0.03, "C15": -0.61, "C18": -0.33, "C20": -0.61}, "work_function_eV": {"clean": 4.22, "with_it": 4.18}, "largest_move_of_a_slab_atom_Å": 0.25, "wavenumbers_cm-1": "122i 22 47 58 72 95 131 145 159 184 199 233 268 340 350 369 412 420 428 495 579 602 618 650 758 806 891 921 932 936 966 996 1011 1033 1040 1046 1133 1152 1166 1180 1227 1297 1300 1341 1354 1361 1385 1386 1423 1432 1445 1449 2819 2823 2828 2865 2885 2900 2925 2929 2959 2960 2962 2981 2987 2997", "structure_Å": "Al1 0.00 0.00 2.00; C2 0.86 -0.31 3.77; H3 0.11 -0.69 4.49; H4 1.12 0.71 4.12; C5 2.11 -1.20 3.80; H6 2.72 -0.98 2.90; C7 1.73 -2.68 3.75; H8 1.17 -2.97 4.65; H9 1.09 -2.91 2.88; H10 2.62 -3.33 3.69; C11 2.99 -0.91 5.02; H12 3.32 0.14 5.03; H13 3.90 -1.55 5.02; H14 2.44 -1.11 5.95; C15 -1.90 2.77 2.15; H16 -0.98 3.26 2.51; H17 -2.76 3.27 2.64; C18 -1.95 1.30 2.46; H19 -1.55 1.04 3.46; C20 -3.28 0.70 2.15; H21 -4.08 1.30 2.64; H22 -3.39 -0.34 2.51; Al(s) 0.21 1.62 -0.06; Al(s) 2.42 0.10 0.05; Al(s) -1.42 -0.82 -0.05; Al(s) 0.84 -2.26 0.04; Al(s) -2.19 3.21 0.17; Al(s) -3.80 0.79 0.17"}}, "run_times": ["a search for a fragment's poses with the learned potential PET-MAD (106 atoms): 1,192 s on 16 vCPUs (AMD EPYC).", "a search for a step's saddles with the learned potential PET-MAD (106 atoms): 980 s on 16 vCPUs (Intel Xeon).", "rev-vdW-DF2 search for a saddle and its ends in our DFT code, with the learned potential PET-MAD choosing the steps, 2 runs (106 atoms): 592 to 1,727 s each on 16 vCPUs (AMD EPYC, Intel Xeon).", "rev-vdW-DF2 relaxation of a slab in our DFT code (84 atoms): 53 s on 16 vCPUs (Intel Xeon).", "rev-vdW-DF2 single point on a slab in our DFT code, with a search for lower electronic states, 3 runs (84 to 106 atoms): 37 to 310 s each on 16 vCPUs (AMD EPYC, Intel Xeon).", "r²SCAN+rVV10 single point on a slab in our DFT code, with a search for lower electronic states, 2 runs (84 to 106 atoms): 130 to 369 s each on 16 vCPUs (AMD EPYC, Intel Xeon).", "optB88-vdW single point on a slab in our DFT code, with a search for lower electronic states, 2 runs (84 to 106 atoms): 67 to 73 s each on 16 vCPUs (Intel Xeon).", "RPBE single point on a slab in our DFT code, with a search for lower electronic states, 2 runs (84 to 106 atoms): 44 to 51 s each on 16 vCPUs (AMD EPYC, Intel Xeon).", "searches for saddles and their ends with a learned potential, and not DFT (106 atoms): 24 s on one shared H100.", "rev-vdW-DF2 force constants of an adsorbate by finite differences in our DFT code, 4 runs (106 atoms): 411 to 609 s each on 16 vCPUs (AMD EPYC, Intel Xeon)."]}